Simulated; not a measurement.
{"material": "amorphous As₃₄Te₆₆", "family": "selector and phase-change alloys", "design": {"base": "Te", "second": "As", "second_percent": 34, "third": null, "third_percent": 0, "fourth": null, "fourth_percent": 0}, "nominal_atomic_percent": {"As": 34.0, "Te": 66.0}, "method": "One cell of this glass, which learned potentials quenched from the melt and DFT then relaxed. One cell's values scatter about the glass's. The melts were cooled under a load, which was chosen to bring six trial glasses near their measured densities. So fast a quench leaves more disorder than a real glass has, and the composition may really crystallise or unmix. VASP then calculated the cells in r²SCAN+rVV10 at one k-point, without spin. A learned potential proposes how the ions follow a strain or a field, and directions in which it slides are pinned. That can leave one cell's modulus a fifth too high. The moduli are Voigt's averages, an upper bound. Neighbours are counted within 0.4 Å of the sum of their covalent radii but not across four-membered rings, and their means are over the atoms. The mean bond length averages each kind of bond's median. The formation energy is from the elements' crystals and molecules, with no correction. The electrons' responses are plain r²SCAN's. The spectrum is of independent electrons on a finer mesh, with the empty bands raised by HSE06's shift. Tauc's line is fitted where α is 100,000 to 400,000 per cm. The index is at 1550 nm, from that spectrum alone. The index leaves out the defects' absorption, below the Tauc gap or under 0.25 eV in r²SCAN. A nearly gapless cell's index can be a fifth from the others'.", "check_against_measurements": {"summary": "Against measurements on chalcogenide films and glasses, this method's mean error, and its root-mean-square error in a change, were: density 3% low and 4% (32 cases, and 1 with no value); Young's modulus 14% low and 20% (32 cases); index 7% high and 11% (18 cases); dielectric constant κ 4% high and 24% (8 cases, and 2 with no value); Tauc gap 22% low and 29% (27 cases). Over amorphous materials of all sorts, they were 1% high and 2% for 50 bond lengths, and 1% high and 13% for 53 coordination numbers. Between like materials the Tauc gap did no better than predicting no change. There were too few cases to judge dielectric constant κ. No formation energy or thermal conductivity was compared.", "properties": {"density": {"bar": "met", "least_change_taken_as_resolved": "10%"}, "Young's modulus": {"bar": "missed, with an error in a change of 20%, against a bar of 13% and 44% for predicting no change", "least_change_taken_as_resolved": "22%"}, "refractive index": {"bar": "missed, with an error in a change of 11%, against a bar of 3.5% and 22% for predicting no change", "least_change_taken_as_resolved": "13%"}, "mean bond length": {"bar": "missed, with an error in a change of 2.7% among films, against a bar of 2% and 22% for predicting no change", "least_change_taken_as_resolved": "4%"}, "mean coordination number": {"bar": "missed, with an error in a change of 13% (15% among films), against a bar of 10% and 69% for predicting no change", "least_change_taken_as_resolved": "17%"}}, "failed": {"Tauc gap, between like materials": "an error in a change of 29%, against a bar of 9% and 24% for predicting no change"}}, "atoms_in_the_cell": {"As": 34, "Te": 66}, "density_g_per_cm3": 5.545, "youngs_modulus_gpa": 21.062, "mean_coordination": 2.52, "mean_bond_length_angstrom": 2.72, "formation_energy_ev_per_atom": 0.118, "refractive_index": 4.864, "tauc_gap_ev": 0.695, "bulk_modulus_gpa": 16.913, "shear_modulus_gpa": 8.148, "hse06_gap_between_levels_at_gamma_ev": 0.871, "failures": ["It gave no response to a field. The electrons didn't reach self-consistency."], "structure_from_the_learned_potential": {"cubic_cell_side_angstrom": 14.679, "positions_angstrom": {"As": [[12.164, 6.526, 7.025], [4.508, 11.639, 3.086], [1.672, 13.475, 9.523], [5.677, 0.462, 4.34], [6.758, 12.665, 7.897], [1.468, 0.275, 7.472], [1.61, 13.257, 5.682], [9.692, 7.243, 0.966], [1.456, 0.283, 3.842], [0.089, 7.612, 4.206], [6.682, 10.755, 3.91], [13.723, 0.287, 14.629], [0.522, 5.082, 7.242], [6.773, 9.232, 1.935], [5.104, 12.654, 9.825], [8.257, 2.77, 13.961], [7.504, 7.82, 10.428], [8.374, 13.07, 2.449], [7.186, 4.589, 12.623], [4.305, 3.893, 8.153], [6.734, 10.033, 11.295], [13.889, 3.375, 8.502], [5.702, 2.932, 11.455], [5.652, 9.132, 5.453], [6.317, 7.044, 3.081], [1.859, 13.36, 1.956], [3.205, 11.762, 8.574], [2.276, 8.326, 8.346], [14.053, 13.156, 1.647], [4.541, 10.03, 1.148], [13.65, 0.002, 3.617], [6.887, 5.927, 0.948], [2.346, 7.306, 5.236], [11.643, 4.377, 8.098]], "Te": [[11.826, 5.027, 4.019], [14.452, 11.076, 9.951], [4.396, 7.744, 13.125], [7.867, 13.776, 11.96], [9.739, 0.569, 1.811], [10.786, 3.173, 5.873], [11.839, 8.701, 1.778], [8.736, 11.524, 10.432], [8.032, 4.683, 6.786], [10.885, 12.258, 3.613], [0.12, 9.478, 7.416], [9.031, 6.68, 3.495], [0.639, 5.484, 14.155], [11.431, 1.97, 10.889], [7.551, 0.794, 9.667], [14.128, 3.871, 12.199], [7.851, 8.325, 12.974], [4.436, 2.728, 1.842], [5.644, 13.859, 1.956], [11.034, 10.625, 7.476], [10.179, 9.485, 3.986], [2.229, 0.448, 0.0], [2.591, 12.495, 12.939], [5.013, 4.258, 4.093], [13.211, 2.142, 1.754], [3.254, 6.37, 2.926], [0.992, 8.046, 1.755], [9.691, 12.742, 6.159], [12.204, 12.644, 9.18], [2.754, 9.934, 10.441], [1.508, 7.888, 12.87], [13.842, 12.32, 5.473], [6.136, 2.325, 7.104], [14.597, 4.762, 4.023], [5.623, 6.129, 7.466], [6.065, 1.305, 13.503], [4.953, 13.164, 5.979], [5.088, 6.67, 10.5], [8.257, 0.669, 4.682], [1.526, 2.79, 1.618], [5.547, 11.702, 14.067], [10.177, 0.792, 8.681], [11.37, 10.116, 12.273], [2.503, 3.676, 6.208], [13.383, 14.654, 11.22], [6.491, 9.989, 7.778], [14.576, 11.965, 12.9], [4.512, 5.21, 0.044], [1.368, 1.916, 11.411], [8.994, 4.581, 10.731], [10.63, 8.629, 9.992], [4.055, 0.361, 9.775], [9.628, 7.253, 7.051], [1.443, 6.096, 9.553], [11.104, 6.003, 12.273], [10.799, 4.993, 0.179], [0.141, 10.528, 3.484], [8.461, 11.623, 0.129], [12.974, 8.173, 13.468], [7.732, 3.578, 1.763], [3.1, 9.847, 5.04], [13.685, 1.22, 6.985], [3.314, 3.901, 12.054], [11.129, 14.273, 14.145], [13.016, 7.083, 9.603], [11.47, 11.609, 0.556]]}}, "structure_relaxed_by_dft": {"cubic_cell_side_angstrom": 14.865, "positions_angstrom": {"As": [[11.994, 6.28, 6.841], [4.693, 11.983, 2.837], [1.787, 13.539, 9.859], [5.934, 0.495, 4.74], [6.798, 12.702, 7.789], [1.397, 0.241, 7.837], [1.492, 13.496, 5.956], [9.609, 7.303, 0.716], [1.206, 0.45, 4.275], [14.789, 8.23, 5.27], [6.769, 10.919, 3.716], [14.016, 0.3, 0.119], [0.133, 5.114, 6.855], [6.733, 9.37, 1.716], [5.276, 12.783, 9.803], [8.756, 2.929, 14.106], [7.739, 7.895, 10.564], [8.478, 13.359, 2.31], [7.542, 4.671, 12.782], [3.289, 4.312, 8.904], [7.04, 10.218, 11.132], [14.009, 3.468, 8.495], [5.958, 2.998, 11.71], [5.716, 9.286, 5.256], [6.465, 7.086, 2.874], [1.711, 13.758, 2.382], [3.258, 11.897, 8.692], [2.669, 8.315, 8.358], [14.13, 13.435, 1.929], [4.368, 10.047, 1.227], [13.594, 0.179, 3.789], [6.983, 5.805, 0.806], [2.333, 7.592, 5.315], [11.634, 4.316, 8.311]], "Te": [[11.621, 4.654, 4.429], [14.827, 11.551, 10.329], [4.552, 7.489, 13.561], [8.072, 14.044, 11.848], [9.971, 0.614, 1.732], [10.658, 2.726, 6.397], [11.638, 8.95, 1.414], [9.056, 11.622, 10.19], [7.861, 4.817, 7.161], [11.025, 12.34, 3.812], [0.359, 9.445, 7.617], [9.068, 6.769, 3.335], [0.705, 5.408, 14.035], [11.391, 2.202, 11.158], [7.597, 0.786, 9.561], [14.505, 4.16, 11.801], [8.06, 8.664, 13.025], [4.595, 2.867, 2.521], [5.932, 13.972, 1.598], [12.203, 10.844, 7.453], [10.157, 9.561, 3.829], [2.348, 0.815, 0.673], [2.787, 12.987, 13.484], [5.817, 4.321, 4.613], [13.445, 2.227, 1.77], [2.422, 6.646, 2.869], [14.746, 7.563, 2.176], [9.969, 12.636, 6.359], [12.63, 13.234, 9.609], [2.932, 9.945, 10.445], [1.741, 7.887, 13.328], [13.928, 12.544, 5.376], [5.549, 2.371, 6.688], [14.31, 4.036, 4.524], [5.674, 6.461, 7.775], [6.66, 1.229, 13.547], [4.959, 13.259, 5.964], [5.377, 6.696, 10.631], [8.508, 0.136, 4.847], [1.737, 3.151, 2.119], [4.868, 11.163, 13.739], [10.37, 0.849, 8.947], [11.801, 10.361, 12.112], [2.338, 3.722, 6.54], [13.453, 0.167, 11.6], [6.556, 10.051, 7.617], [0.323, 11.78, 13.25], [4.439, 5.146, 0.42], [1.869, 2.612, 10.648], [9.24, 4.532, 10.79], [11.004, 9.121, 9.577], [4.503, 0.406, 9.768], [9.518, 7.166, 6.94], [1.652, 6.234, 9.651], [11.466, 6.139, 12.162], [10.898, 5.169, 14.836], [14.725, 10.164, 3.459], [8.633, 12.013, 14.743], [13.182, 8.302, 13.396], [7.947, 3.481, 1.701], [3.238, 10.042, 4.901], [13.84, 1.164, 7.251], [3.585, 3.521, 12.832], [11.444, 14.688, 14.167], [12.945, 7.084, 9.54], [11.423, 11.864, 0.183]]}}, "run_times": ["melt and quench on a learned NEP in LAMMPS, and an anneal on PET-MAD-S 1.6, 6 runs (100 atoms): 639 to 839 s each on 4 vCPUs (AMD EPYC, Intel Xeon).", "r²SCAN+rVV10 relaxation in VASP, 6 runs (100 atoms): 1,863 to 3,183 s each on 16 vCPUs (AMD EPYC, Intel Xeon).", "r²SCAN response to a field in VASP, with no result, 2 runs: 145 to 13,626 s each on 16 vCPUs (AMD EPYC).", "r²SCAN+rVV10 elastic constants in VASP, 6 runs (100 atoms): 948 to 1,463 s each on 16 vCPUs (AMD EPYC).", "HSE06 levels in VASP, 4 runs (100 atoms): 171 to 319 s each on 16 vCPUs (AMD EPYC, Intel Xeon).", "r²SCAN optical spectrum in VASP, 4 runs (100 atoms): 443 to 693 s each on 16 vCPUs (AMD EPYC, Intel Xeon).", "r²SCAN response to a field in VASP, 2 runs (100 atoms): 3,252 to 3,388 s each on 16 vCPUs (AMD EPYC).", "r²SCAN+rVV10 force constants in VASP (100 atoms): 640 s on 16 vCPUs (AMD EPYC)."]}